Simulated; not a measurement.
{"formula": "Ag6MgF8", "space_group": "R-3", "property": "spin–orbit splittings at the band edges", "method": {"name": "r²SCAN with spin–orbit coupling", "program": "dft", "known_error": "In our tests on 11 semiconductors with no atom heavier than tellurium, r²SCAN's split-off energies were typically 5% under the measured ones (in Carrier and Wei, arXiv:cond-mat/0403409), while its gaps are usually too narrow, and its spin splittings have had only one test against measurement (Sakano et al., arXiv:1205.3005)."}, "notes": ["The bands, and so the gap, were made self-consistent with spin–orbit coupling, with no atom moved.", "The crystal has an inversion, which with time reversal keeps every level twofold, so no band's spins are split.", "Coordinates of k are in the reciprocal axes of the conventional cell.", "The remaining notes are on the crystal's structure and ground state.", "r²SCAN puts Cu's and Ag's filled d levels too high, so such a compound's gap is typically 1 to 2 eV too narrow, and can close."], "structure": {"cell": {"a": 7.069, "c": 14.085}, "sites": [["Ag", "18f", 0.0004, 0.4228, 0.9063], ["Mg", "3a", 0, 0, 0], ["F", "6c", 0, 0, 0.3508], ["F", "18f", 0.0296, 0.7875, 0.9191]], "relaxed_in": "r²SCAN", "starting_structure": "a calculated one from the Alexandria database"}, "values": {"r²SCAN_gap_without_the_coupling_eV": 1.05, "r²SCAN_gap_with_the_coupling_eV": 0.98, "valence_top_at": "zone-boundary point k = (0, 0, 1.5)", "conduction_bottom_at": "Γ", "valence_spin_splitting_meV": 0, "valence_spin_splitting_coefficient_α_eV_Å": 0, "conduction_spin_splitting_meV": 0, "conduction_spin_splitting_coefficient_α_eV_Å": 0}, "ground_state": {"method": "r²SCAN", "program": "dft", "energy_above_hull_meV_per_atom": 24, "magnetic_order": "none"}, "notes_on_the_results": {"notes": ["Without the coupling, neither edge is a threefold level that lies clear of the other bands, so no split-off energy is given."]}, "run_times": {"this_property": ["r²SCAN+SOC single point with band energies (15 atoms, 50 k-points, with a search for the band edges over many further k-points): 10 s on 16 vCPUs (AMD EPYC)."]}}